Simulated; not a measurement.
{"formula": "Zr3Rh", "space_group": "P4/mmm", "property": "optical response and colour of a metal", "method": {"name": "r²SCAN", "program": "dft", "known_error": "In our tests on 21 metals, its reflectance near 633 nm missed the measured one by 4 percentage points in the median, but by 19 to 28 in copper, TiN and AuAl₂, and in an earlier test by 38 in VN."}, "notes": ["The spectrum is that of independent particles, without local fields or spin–orbit coupling. The free electrons' damping isn't calculated, but taken as 0.1 eV. The transitions between bands are smeared by 0.1 eV, and their lifetimes, which would smooth peaks and dips, are left out.", "A reflectance is a flat surface's at normal incidence, and the colour is that of its mirror reflection in daylight. They and ε are means over polarisations. The film is free-standing and has that mean ε, and the sunlight is AM1.5G. The sphere is far smaller than the wavelength, and a value for a range is a mean over photon energy. The dip is the lowest clear local minimum from 390 to 750 nm, and its place is only rough.", "The lowest plasmon is taken as the first energy at which ε₁ rises through zero with an ε₂ under 2, or under 5 if that zero is sharp. The strongest peak of energy loss can lie far higher. Over 8 eV ε₁ often grazes zero, so the plasmon can be many eV wide, and another zero could have counted. Its energy hasn't been tested against measurement."], "structure": {"cell": {"a": 3.316, "c": 7.366}, "sites": [["Zr", "1a", 0, 0, 0], ["Zr", "2h", 0.5, 0.5, 0.282], ["Rh", "1b", 0, 0, 0.5]], "relaxed_in": "r²SCAN", "starting_structure": "a calculated one from the Alexandria database"}, "values": {"unscreened_plasma_energy_of_free_electrons_eV": 4.25, "least_unscreened_plasma_energy_over_polarisations_eV": 3.98, "polarisation_of_plasmon_and_onset": "none, as they are those of the mean ε", "lowest_plasmon_eV": 10.5, "interband_onset_eV": null, "reflectance_percent": {"450 nm": 53, "550 nm": 61, "633 nm": 65, "650 nm": 65}, "permittivity_at_633_nm": {"ε1": -9.6, "ε2": 27}, "dip_in_reflectance": {"wavelength_nm": 410, "reflectance_percent": 46}, "interband_ε2": {"0.5 eV": 94, "0.75 eV": 59, "1 eV": 41, "1.25 eV": 35, "1.5 eV": 33, "2 eV": 25, "3 eV": 13, "5 eV": 9.5}, "plasmonic_quality_−ε1/ε2_at_633_nm": 0.36, "colour_CIELAB": {"L*": 83, "a*": -1, "b*": 8, "C*": 8}, "sunlight_absorbed_by_an_opaque_piece_percent": 36, "daylight_through_a_10_nm_film_percent": 21, "width_of_hyperbolic_range_eV": 0.0, "absorption_of_a_small_sphere_in_water_um2_per_um3": {"400 to 700 nm": 16, "700 to 1350 nm": 4.1}, "mean_interband_ε2_from_800_to_2500_nm": 49}, "ground_state": {"method": "r²SCAN", "program": "dft", "energy_above_hull_meV_per_atom": 21, "magnetic_order": "none"}, "notes_on_the_results": {"notes": ["The free electrons' plasma energy is 4.25 eV (4.4 across c and 4.0 along c). The mean ε₁ first rises through zero at 3.03 eV, but with an ε₂ of 13 that is too damped to count as a plasmon. The lowest zero that is sharp, or has little loss, is the plasmon at 10.50 eV.", "Up to 8 eV, the mean ε₂ of the transitions between bands has a local peak of 16 at 3.9 eV. It is already over 1 at 0.3 eV, the lowest energy that is looked at, so no onset is given. A clear window, in which it stays under 1 just above the plasmon, is looked for only where the plasmon lies under 5 eV.", "At 633 nm, by axis, ε is −13 + 30i across c and −3.3 + 20i along c. Depending on the polarisation, it reflects 68% across c and 57% along c, a contrast of 12 points by the unrounded values.", "The absorption of a small sphere of it in water has no strong, clear peak between 0.5 and 5 eV, but rises to 56 μm² per μm³ by 5 eV. The sphere's plasmon needs ε₁ near −3.5 and a small ε₂.", "From 3.00 eV to 3.65 eV, ε₁ is negative for one polarisation and positive for another, and that is the widest of several such stretches. But to count as hyperbolic it has to be larger in size than ε₂ in both, and no such range is 0.05 eV wide. Within that stretch it comes nearest at 3.21 eV, where ε is 0.75 + 13i across c and −0.92 + 16i along c.", "The remaining notes are on the crystal's structure and ground state.", "The crystal lies 21 meV per atom above another structure of this formula, one built by analogy in space group Cmcm."]}, "run_times": {"this_property": ["r²SCAN single point with independent-particle optics (4 atoms, 726 k-points, 363-point k-mesh for the optics, 72 bands, k·p interpolation between the k-points): 43 s on 4 vCPUs (Intel Xeon)."]}}